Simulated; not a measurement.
{"material": "amorphous Si₀.₈La₀.₂O₁.₁₆N₀.₅ on Si", "family": "amorphous insulators on silicon, germanium and other cubic channels", "design": {"channel": "Si", "host": "Si", "guest": "La", "share": 0.2, "nitrogen": 0.3}, "what": "band alignment of amorphous Si₀.₈La₀.₂O₁.₁₆N₀.₅ and Si(001), as the mean of 10 stacks", "method": "A stack is periodic, with two abrupt interfaces on Si(001), and has no native oxide, interlayer, hydrogen or fixed charge. The insulator has just enough extra anions to take the electrons of the faces' cut bonds. The insulator was melted and quenched between the faces by the learned potential PET-MAD, with every mass set to 25 u, under restraints that keep the channel whole, its back bonds free of anions, the anions apart and the film unpolarised. Then r²SCAN relaxed it for up to about eight steps at one k-point, with the channel's inner planes held, and lined up the two sides by the potentials at their atoms. The insulator's edges are medians over 6 cells of the glass alone, which PET-MAD quenched and r²SCAN relaxed. They are from PBE0 with 1/ε∞ of exact exchange, in one snapshot of PET-MAD's zero-point and 300 K vibrations. The channel's edges are HSE06's at r²SCAN's lattice, with the valence edge raised as spin–orbit coupling raises r²SCAN's. The code is our DFT code, but for the channel's lattice and spin–orbit shift and the glass's ε∞, which are VASP's. The optical permittivity is from r²SCAN in VASP.", "check_against_measurements": {"summary": "This method failed its check, against internal photoemission from one group on 12 channels and photoemission from seven groups on silicon. Between channels, a change in the insulator's conduction edge over the channel's valence edge was 0.68 eV off (root mean square), where 0.5 was allowed and predicting no change gives 0.70. A change of insulator was 0.69 eV off for electrons, against 0.64, and 0.87 for holes, against 0.92. Without silica, both were about twice as far off as predicting no change. Against internal photoemission, the conduction edges of insulators other than silica lay 0.5 eV too low on silicon, on average, and 0.5 eV too high on germanium. Barriers for holes were 0.7 eV too high on average, and Al₂O₃'s and HfO₂'s on silicon 0.9 to 2.3 eV too high. Nine of the alloy channels weren't compared, SiGe among them. The channel's gap, which the barrier for electrons subtracts, is unchecked, as are the density, the permittivity and the bonds.", "properties": {}}, "caveats": ["The potential feels no long-range field, and it sets where the ions near the interface end up, and so the interface's dipole. Melting eight pairs again in r²SCAN moved their mean barriers by up to 0.7 eV, and the standard errors leave that out.", "A stack has a gap if r²SCAN gives it over 0.3 eV at its one k-point. The others are averaged in, and the mean is unsound if they are the majority.", "By our own rule, a cell is partly crystallised if its cations' strongest Bragg peak is over half a perfect crystal's. Glassy ones have 0.15 to 0.4 of it, and some lie between.", "The hybrid's gaps of these glasses can miss those of real films by about 2 eV either way. Silica's is 9.9 eV against a measured 8.9 (Afanas'ev and Stesmans, 2000)."], "against_photoemission": "This very pair wasn't compared. In the check's Si₀.₅₇Hf₀.₄₃O₁.₂₆N₀.₄₉ on Si, the insulator's conduction edge over the channel's valence edge is 0.38 eV above one group's measured value, and the barrier for holes is 0.60 eV above one group's measured value. Nitrogen moves the valence edge, and this design may miss by another amount.", "percent_of_stacks_with_a_gap": 70.0, "channel_gap_ev": 1.117, "values": {"electron_barrier_ev": 1.963, "hole_barrier_ev": 2.996, "insulator_gap_ev": 6.077, "density_g_cm3": 3.367, "optical_permittivity": 3.015}, "standard_errors_of_sampling": {"electron_barrier_ev": 0.183, "hole_barrier_ev": 0.16, "insulator_gap_ev": 0.171, "density_g_cm3": 0.046, "optical_permittivity": 0.04}, "standard_deviation_between_stacks_ev": 0.416, "with_the_glass_edges_from": {"r2scan": {"electron_barrier_ev": 1.038, "hole_barrier_ev": 1.583}, "hse06": {"electron_barrier_ev": 1.458, "hole_barrier_ev": 2.226}, "dielectric_dependent_pbe0_at_rest": {"electron_barrier_ev": 2.079, "hole_barrier_ev": 3.098}}, "partly_crystallised_but_counted_with_the_rest": {"stacks": "0 of 10", "cells_of_the_glass": "0 of 6"}, "definitions": "The barrier for holes is the channel's valence edge less the insulator's, and that for electrons is the insulator's conduction edge less the channel's. By our own rule, the glass's valence edge passes over one filled level for every 20 anions, which in oxides usually puts it 0.2 to 0.7 eV under the highest, and with nitrogen can put it further. Its conduction edge passes over up to as many empty levels that are spread over fewer than ten atoms.", "run_times": ["r²SCAN and HSE06 on the channel's crystal in our DFT code (8 atoms): 26 s on 16 vCPUs (Intel Xeon).", "melt, quench and vibrations of the glass with PET-MAD, 6 runs (114 atoms): 2,198 to 2,307 s each on 4 vCPUs (AMD EPYC).", "r²SCAN relaxation of the glass in our DFT code, 6 runs (114 atoms): 199 to 964 s each on 16 vCPUs (AMD EPYC, Intel Xeon).", "levels of the glass in our DFT code, once with HSE06 and twice with dielectric-dependent PBE0, 6 runs (114 atoms): 216 to 518 s each on 16 vCPUs (AMD EPYC, Intel Xeon).", "melt and quench of the insulator on the channel with PET-MAD, 10 runs (232 atoms): 568 to 1,410 s each on 16 vCPUs (AMD EPYC, Intel Xeon).", "r²SCAN relaxation of the stack in our DFT code, 10 runs (232 atoms): 103 to 299 s each on 16 vCPUs (AMD EPYC, Intel Xeon)."]}